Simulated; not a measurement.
{"formula": "KLi2VCl6", "space_group": "R-3", "property": "effective masses", "method": {"name": "r²SCAN+U+rVV10 without spin–orbit coupling or phonons, as the bare bands' conductivity masses, averaged over each edge's carriers at 300 K", "program": "The DFT code and BoltzTraP2 26.3.1"}, "notes": ["A carrier's mass is the harmonic mean over directions.", "The distance to the next band is the least at one k-point, among the states within 0.1 eV of the edge.", "A density-of-states mass is that of one band with both spins which would hold as many carriers.", "The moments are held in their order, which a real crystal may have lost at 300 K. Another order, even of nearly the same energy, can halve or double a heavy mass.", "Values are capped at 50 mₑ. A heavier mass is only rough, and the interpolation's noise can make it far too light.", "These masses can depend strongly on the U, and with the same U two codes differed by a quarter in one of our tests. Real carriers in such a crystal may hop as small polarons, which are left out.", "Coordinates of k are in the reciprocal axes of the conventional cell.", "The remaining notes are on the crystal's structure and ground state.", "In our tests on five chlorides and bromides, the gap in r²SCAN with a U was up to 1.5 eV too narrow.", "r²SCAN+U+rVV10 can choose the wrong magnetic order, or give one to a crystal that really has none."], "caution": "Some of these results are doubtful; see the notes after them.", "structure": {"cell": {"a": 6.24, "c": 21.698}, "sites": [["K", "3a", 0, 0, 0], ["Li", "6c", 0, 0, 0.1712], ["V", "3b", 0, 0, 0.5], ["Cl", "18f", -0.0009, 0.3155, 0.5627]], "relaxed_in": "r²SCAN+U+rVV10 (U = 1 eV on V)", "starting_structure": "a calculated one from the Alexandria database"}, "values": {"electron_mass_mₑ": 12, "electron_masses_by_direction_mₑ": {"in the ab plane": 9.4, "along c": 25}, "electron_density_of_states_mass_mₑ": 4.5, "effective_density_of_conduction_states_at_300_K_per_cm3": 2.4e+20, "conduction_bottom_at": "Γ", "distance_to_the_next_conduction_band_of_its_spin_eV": 1.58, "distance_to_the_conduction_bottom_of_the_other_spin_eV": 1.21, "hole_mass_mₑ": 5.3, "hole_masses_by_direction_mₑ": {"in the ab plane": 3.6, "along c": "over 50"}, "hole_density_of_states_mass_mₑ": 7.2, "effective_density_of_valence_states_at_300_K_per_cm3": 4.8e+20, "valence_top_at": "zone-boundary point k = (0.5, 0, 0.5)", "distance_to_the_next_valence_band_of_its_spin_eV": 0.07, "distance_to_the_valence_top_of_the_other_spin_eV": 1.0}, "ground_state": {"method": "r²SCAN+U+rVV10", "program": "dft", "energy_above_hull_meV_per_atom": 13, "magnetic_order": "ferromagnetic", "kind_of_order_is_decided_in_this_method": false}, "notes_on_the_results": {"notes": ["Holes, whose edge lies at the zone-boundary point k = (0.5, 0, 0.5): 3.58 mₑ in the ab plane and 130 along c, with a harmonic mean of 5.30. Their density-of-states mass, that of one band with both spins which would hold as many carriers as all their valleys do, is 7.19 mₑ. At the edge's own wavevector, the next band of its spin lies 0.35 eV lower. Among the states within 0.1 eV of the edge, that vertical distance falls to about 0.07 eV. The other spin's edge lies about 1.00 eV lower.", "The gap of these bands, 1.51 eV, is well under HSE06's, 2.97, but HSE06 can overstate the gaps of such compounds, so either may be the nearer.", "The remaining notes are on the crystal's structure and ground state.", "The magnetic order is undecided, since the lowest states are too close to rank with confidence.", "The gap depends on the order: in r²SCAN+U+rVV10 and on the same k-points, another state, with opposed spins and no net moment, has a gap that is 0.14 eV wider."], "on_the_method": {"known_error": "We have no test on magnets or on bands as narrow as its electrons' and holes', whose masses depend strongly on the functional and the U, and whose real carriers often hop as small polarons."}}, "run_times": {"this_property": ["r²SCAN+U+rVV10 single point with band energies, 5 runs (10 atoms, 200 k-points, spin-polarised): from 18 s (bands at 43 k-points) to 40 s (bands at 183 k-points) on 16 vCPUs (Intel Xeon), summing to 2.3 min.", "BoltzTraP2, band interpolation and Boltzmann transport (10 atoms, 3 bands, 478 irreducible k-points): 5 s on 4 vCPUs (AMD EPYC).", "Together these used 38 vCPU-minutes."]}}